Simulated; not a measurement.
{"formula": "Zr6O11", "space_group": "Pmm2", "property": "band gap", "method": {"name": "HSE06, without phonons or spin–orbit coupling, but for the values that name the coupling", "program": "dft", "known_error": "In our tests on 150 semiconductors to which it gave 1 to 4 eV, HSE06 missed the measured gap by 0.3 eV on average, and was up to about 1 eV too narrow in ionic ones."}, "notes": ["HSE06's band edges were sought on its k-mesh, at points where the ground state's bands lie at or near their edges, and where its own levels pointed to a narrower gap. So a place that symmetry doesn't fix is usually taken from those bands, and is only rough.", "Coordinates of k are in the reciprocal axes of the conventional cell."], "caution": "The crystal's structure or ground state is in some doubt; see the notes after the results.", "structure": {"cell": {"a": 3.587, "b": 3.604, "c": 15.612}, "sites": [["Zr", "1a", 0, 0, 0], ["Zr", "1a", 0, 0, 0.3313], ["Zr", "1a", 0, 0, 0.6645], ["Zr", "1d", 0.5, 0.5, 0.1665], ["Zr", "1d", 0.5, 0.5, 0.4969], ["Zr", "1d", 0.5, 0.5, 0.8319], ["O", "1b", 0, 0.5, 0.0655], ["O", "1b", 0, 0.5, 0.2337], ["O", "1b", 0, 0.5, 0.3972], ["O", "1b", 0, 0.5, 0.5641], ["O", "1b", 0, 0.5, 0.7311], ["O", "1b", 0, 0.5, 0.8984], ["O", "1c", 0.5, 0, 0.1046], ["O", "1c", 0.5, 0, 0.4311], ["O", "1c", 0.5, 0, 0.5989], ["O", "1c", 0.5, 0, 0.7669], ["O", "1c", 0.5, 0, 0.9351]], "relaxed_in": "r²SCAN", "starting_structure": "a calculated one from the Alexandria database"}, "values": {"band_gap_eV": 1.16, "gap_type": "indirect", "valence_top_at": "zone-boundary point k = (0, 0.5, 0.5)", "conduction_bottom_at": "near k = (0.5, 0.33, 0)", "least_direct_gap_eV": 1.67, "least_direct_gap_at": "near k = (0.5, 0.26, 0)", "band_gap_with_spin_orbit_eV": 1.15}, "ground_state": {"method": "r²SCAN", "program": "dft", "energy_above_hull_meV_per_atom": 82, "band_gap_eV": 0.68, "magnetic_order": "none"}, "notes_on_the_results": {"notes": ["The gap with spin–orbit coupling is HSE06's, less the 0.01 eV that the coupling takes from the gap in r²SCAN on this structure.", "The remaining notes are on the crystal's structure and ground state.", "Learned potentials relaxed some other structures of this formula and put them higher, and DFT didn't calculate them, so one may still be lower."]}, "run_times": {"this_property": ["HSE06 single point with band energies (17 atoms, 98 k-points, bands at 9 k-points): 53 s on 16 vCPUs (AMD EPYC).", "r²SCAN+SOC single point with band energies (17 atoms, 72 k-points, with a search for the band edges over many further k-points): 37 s on 16 vCPUs (AMD EPYC).", "Together these used 24 vCPU-minutes.", "Of these, the runs added for a study of the band edges with spin–orbit coupling (methods run: r²SCAN+SOC) used 9.9 vCPU-minutes.", "A calculation may also rest on runs that weren't added for it."]}}